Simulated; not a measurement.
{"formula": "YCuSi", "space_group": "P-6m2", "property": "Bader charges", "method": {"name": "r²SCAN, with Bader's analysis of the density", "program": "our DFT code", "known_error": "In our tests on over 100 crystals, our DFT code's and VASP's mean charges of an element differed by 0.01 e in the median, and by about 0.3 e at most, in perchlorates, where our DFT code's match a calculation with all the electrons."}, "notes": ["A Bader charge is not an oxidation state: in a salt it's usually smaller, and in an alloy it also counts how the atoms share the space.", "Our own script averages the atoms' charges, and gives any maximum of the density on a bond between two like atoms of a non-metal or metalloid to those atoms.", "Electrons between the atoms, as in an electride, count as an atom's unless the density has a maximum there."], "values": {"mean_charges_e": {"Y": 1.76, "Cu": -0.85, "Si": -0.91}, "mean_basin_volumes_Å3": {"Y": 15.6, "Cu": 18.6, "Si": 22.3}}, "structure": {"cell": {"a": 4.01, "c": 4.056}, "sites": [["Y", "1a", 0, 0, 0], ["Cu", "1d", "1/3", "2/3", 0.5], ["Si", "1f", "2/3", "1/3", 0.5]], "relaxed_in": "r²SCAN", "starting_structure": "a calculated one from the Materials Project"}, "ground_state": {"method": "r²SCAN", "program": "our DFT code", "energy_above_hull_meV_per_atom": 24, "magnetic_order": "none"}, "notes_on_the_results": {"notes": ["The remaining notes are on the crystal's structure and ground state.", "The crystal lies 24 meV per atom above another structure of this formula, a measured one (COD 1542223) in space group P6_3/mmc."]}, "run_times": {"this_property": ["Our DFT code, r²SCAN single point with Bader charges (3 atoms, 17×17×17 k-mesh): 28 s on 4 vCPUs (Intel Xeon)."]}}